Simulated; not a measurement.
{"material": "amorphous SiO₂/largely crystalline HfO₂ with an oxide layer of 75% Lu and 25% W", "family": "dipole layers between amorphous silica and largely crystalline hafnia", "design": {"dopant": "W", "codopant": "Lu", "share": 75}, "added_cations_1e14_per_cm2": {"Lu": 5.44, "W": 1.81}, "method": "Learned potentials made this structure. NEP89 quenched the two films, and PET-MAD relaxed them, and then, with every mass set to 25 u, melted the middle of the stack at 5000 K, held it at 3200 K for 4.5 ps, cooled it to 1400 K in 9 ps and then to 100 K, and relaxed it. r²SCAN at 500 eV (PAW, Γ point, dipole correction) then relaxed it for up to 12 steps, towards 0.12 eV/Å. Atoms tagged 0 stayed where the potentials put them, and those tagged 2 moved as one body. The undoped stacks' and crystalline oxides' values were calculated beforehand in the DFT code, with the same PAW files. A threshold shift is the vacuum step of a blank, which is the same stack with a layer of HfO₂, less this stack's.", "check_against_measurements": "This method missed its check: for six elements, differences between mean shifts were 0.32 V off, where 0.25 was allowed and predicting no change gives 0.44. That supports a large change's direction, and not its size. The other quantities are unchecked. No measured shift was compared for Lu. No measured shift was compared for W.", "limits": "There is no silicon channel, gate metal or fixed charge, and the layer was put at the interface by hand. The potentials have no explicit long-range electrostatics. PET-MAD's energies favour large dipoles more than r²SCAN's do, so it probably exaggerates differences between layers. The slab's free faces can set its gap. The melt's height is fixed by an assumed volume for each oxide, which the added thickness mostly repeats.", "note": "This is one small glass. Its step scatters from glass to glass by 0.6 to 1.2 V, depending on the layer, so only the mean of many is a prediction. A state's shares are as the DFT code divides it among the atoms, and another division would give other shares.", "zero_of_the_shifts": "The blank only adds HfO₂ to HfO₂, which should shift nothing, yet its vacuum step lies 0.26 ± 0.05 V from that of the stack with no layer, for an unknown cause. So the zero of these shifts is unsure by about that much, and those from the blank were mostly more negative than the measured ones. This layer's mean shift is negative from the blank and positive from the stack with no layer, so the calculation doesn't show which way it moves a threshold.", "threshold_shift_of_all_cells_V": {"mean": -0.104, "standard_error": 0.07, "cells": 127, "mean_from_the_stack_with_no_layer": 0.164}, "r2SCAN": {"vacuum_step_hafnia_less_silica_eV": -0.603, "slab_gap_eV": 3.486, "highest_filled_state_shares": {"O": 0.95, "Si": 0.0, "Hf": 0.05, "Lu": 0.0, "W": 0.0}, "lowest_empty_state_shares": {"O": 0.41, "Si": 0.0, "Hf": 0.04, "Lu": 0.03, "W": 0.52}, "threshold_shift_V": -0.365, "largest_force_left_eV_per_angstrom": 0.614, "dopants": {"Lu": {"effective_coordination_number": 5.29, "oxygen_bond_angstrom": 2.204, "share_of_its_oxygens_on_Si": 0.33, "share_of_its_oxygens_on_Hf": 0.54}, "W": {"effective_coordination_number": 4.3, "oxygen_bond_angstrom": 1.819, "share_of_its_oxygens_on_Si": 0.0, "share_of_its_oxygens_on_Hf": 0.33}}, "Si_O_Si_bridges": 44, "oxygens_on_one_Si": 8, "O_O_bonds": 0}, "structure_from_the_learned_potentials": {"cell_angstrom": [10.5, 10.5, 30.0], "elements": "O O O Si O O Si O O Si Si Si O O Si Si O Si O Si O Si Si Si O O Si O Si O O O Si Si O O Si O O Si O O Si O O O O O O O O O O Si O Si Si O O Si O O O O O O O O Si O O O O Hf Hf O O O O O O O O Hf Hf O O Hf O O O Hf O O O O Hf Hf O O O O Hf O Hf O O O Hf O Hf Hf O O O O O Hf Hf Hf O O O Hf Hf O O Hf O Hf O O O Hf O Hf O O O O Hf O Hf O O O O O Lu O O Lu O O Lu O W Lu O O O W O O Lu Lu O", "tags": "01101111001111000100001000001101110101111011110100001100111001111000101021211221222121121211111111222211122221221211122112212211122222112112221111111111111111111111111", "positions_angstrom": [[9.99, 1.163, 5.606], [6.767, 1.125, 11.126], [5.038, 0.187, 13.0], [6.334, 0.602, 7.396], [10.047, 8.093, 9.601], [7.869, 5.045, 12.882], [8.57, 3.843, 12.072], [0.312, 9.261, 11.688], [8.33, 4.993, 8.099], [7.31, 4.896, 9.363], [0.084, 1.608, 9.471], [4.262, 8.712, 10.07], [8.21, 9.43, 10.873], [0.705, 2.709, 10.493], [10.016, 8.405, 7.987], [2.273, 7.023, 7.216], [2.165, 5.665, 6.318], [7.961, 6.615, 13.307], [5.89, 4.426, 8.683], [10.462, 2.546, 6.396], [2.137, 4.033, 8.388], [7.879, 7.685, 6.173], [4.017, 3.871, 11.611], [8.198, 4.75, 6.482], [9.816, 9.944, 7.486], [5.176, 10.099, 6.844], [4.969, 8.501, 7.066], [7.59, 0.715, 6.378], [5.149, 2.758, 15.461], [6.754, 6.124, 10.312], [8.616, 7.689, 7.611], [4.082, 2.689, 14.288], [0.955, 4.006, 11.397], [9.508, 8.475, 11.123], [2.608, 6.528, 8.742], [8.087, 3.949, 10.485], [9.007, 10.452, 6.161], [2.404, 3.74, 12.237], [3.739, 4.573, 10.194], [7.769, 0.322, 10.161], [2.319, 0.26, 12.245], [3.49, 7.952, 6.622], [5.729, 6.396, 11.572], [9.063, 7.395, 12.297], [9.087, 1.216, 9.91], [4.501, 2.336, 11.483], [8.546, 9.016, 5.41], [10.176, 4.214, 12.298], [6.987, 0.029, 8.761], [0.841, 7.789, 7.266], [8.214, 6.169, 5.639], [1.482, 3.083, 6.035], [6.487, 7.151, 12.796], [5.237, 0.833, 11.56], [6.249, 7.796, 6.328], [5.566, 3.624, 7.284], [2.442, 5.15, 9.476], [7.258, 0.664, 18.748], [1.092, 0.361, 9.727], [2.477, 4.132, 6.803], [10.492, 2.224, 7.978], [8.355, 2.477, 12.854], [4.765, 10.217, 10.442], [2.64, 8.89, 10.274], [5.031, 5.006, 12.206], [5.664, 2.043, 7.596], [4.088, 3.887, 6.656], [4.992, 8.235, 8.655], [1.62, 9.959, 10.996], [6.736, 4.058, 6.235], [1.233, 5.321, 10.526], [9.41, 3.754, 6.052], [3.592, 0.383, 22.577], [9.507, 7.157, 20.529], [2.18, 5.64, 23.062], [10.381, 8.221, 16.355], [4.774, 10.421, 18.409], [8.8, 2.141, 24.541], [8.802, 9.137, 24.542], [2.339, 5.45, 20.938], [1.064, 0.39, 22.776], [6.316, 3.891, 22.777], [0.742, 9.141, 24.588], [3.06, 0.595, 16.919], [10.096, 0.389, 24.169], [4.603, 1.953, 16.817], [8.306, 7.546, 18.944], [2.18, 9.14, 23.062], [5.024, 5.43, 20.349], [8.801, 5.641, 24.544], [6.759, 8.904, 17.184], [8.508, 3.843, 20.335], [10.117, 9.202, 20.866], [7.666, 2.055, 20.966], [5.315, 8.06, 19.761], [4.582, 9.82, 15.938], [3.584, 7.065, 20.45], [6.314, 0.363, 16.865], [8.844, 7.384, 22.584], [3.55, 9.138, 24.535], [8.844, 0.385, 22.585], [0.742, 2.141, 24.589], [8.783, 9.05, 17.323], [9.851, 10.161, 18.602], [1.122, 3.906, 19.903], [6.316, 0.392, 22.776], [3.591, 3.887, 22.578], [1.063, 3.89, 22.774], [4.844, 7.39, 24.163], [7.725, 5.779, 20.97], [7.432, 9.141, 23.069], [2.178, 2.141, 23.061], [7.41, 9.628, 20.883], [5.99, 2.14, 24.59], [8.034, 6.598, 14.924], [10.121, 5.16, 20.501], [2.254, 2.538, 20.902], [4.843, 0.389, 24.162], [10.096, 3.889, 24.168], [8.926, 0.412, 20.38], [5.096, 2.021, 20.372], [1.065, 7.389, 22.775], [6.317, 7.391, 22.778], [4.019, 3.609, 20.556], [4.844, 3.89, 24.162], [5.99, 5.639, 24.59], [5.747, 6.317, 17.496], [1.109, 9.125, 19.381], [1.324, 1.793, 17.243], [7.43, 2.141, 23.068], [3.549, 2.138, 24.532], [3.551, 5.641, 24.533], [0.744, 5.639, 24.588], [10.096, 7.389, 24.168], [10.021, 2.497, 20.023], [6.561, 6.399, 19.357], [3.593, 7.386, 22.577], [9.169, 3.564, 16.111], [2.502, 8.843, 20.789], [8.841, 3.888, 22.585], [7.431, 5.641, 23.07], [5.99, 9.142, 24.59], [5.816, 0.232, 20.092], [2.435, 0.417, 15.068], [6.571, 1.923, 15.369], [3.267, 6.821, 18.548], [8.33, 0.14, 16.143], [2.83, 6.93, 16.097], [8.694, 1.903, 14.799], [2.364, 9.491, 17.82], [0.503, 5.899, 14.838], [3.717, 5.17, 17.211], [4.621, 7.51, 11.121], [5.487, 4.274, 15.942], [4.579, 8.308, 17.626], [3.02, 3.933, 18.826], [1.213, 7.358, 15.381], [3.609, 9.58, 13.962], [0.527, 7.338, 19.228], [0.397, 2.304, 14.745], [7.605, 4.625, 18.643], [0.63, 3.264, 16.437], [2.135, 4.072, 15.94], [1.785, 8.279, 13.982], [7.429, 5.107, 16.41], [2.227, 1.956, 13.631], [0.389, 4.204, 17.988]]}, "structure_after_r2SCAN": {"cell_angstrom": [10.5, 10.5, 30.0], "elements": "O O O Si O O Si O O Si Si Si O O Si Si O Si O Si O Si Si Si O O Si O Si O O O Si Si O O Si O O Si O O Si O O O O O O O O O O Si O Si Si O O Si O O O O O O O O Si O O O O Hf Hf O O O O O O O O Hf Hf O O Hf O O O Hf O O O O Hf Hf O O O O Hf O Hf O O O Hf O Hf Hf O O O O O Hf Hf Hf O O O Hf Hf O O Hf O Hf O O O Hf O Hf O O O O Hf O Hf O O O O O Lu O O Lu O O Lu O W Lu O O O W O O Lu Lu O", "tags": "01101111001111000100001000001101110101111011110100001100111001111000101021211221222121121211111111222211122221221211122112212211122222112112221111111111111111111111111", "positions_angstrom": [[9.99, 1.163, 5.606], [6.775, 1.127, 11.062], [4.901, 0.339, 12.772], [6.334, 0.602, 7.396], [10.086, 8.082, 9.576], [8.054, 5.074, 13.05], [8.655, 3.897, 12.062], [0.312, 9.392, 11.586], [8.33, 4.993, 8.099], [7.31, 4.896, 9.363], [0.12, 1.586, 9.443], [4.267, 8.762, 10.017], [8.222, 9.43, 10.852], [0.77, 2.622, 10.502], [10.016, 8.405, 7.987], [2.273, 7.023, 7.216], [2.165, 5.665, 6.318], [8.16, 6.7, 13.247], [5.89, 4.426, 8.683], [10.462, 2.546, 6.396], [2.137, 4.033, 8.388], [7.879, 7.685, 6.173], [4.129, 3.902, 11.668], [8.198, 4.75, 6.482], [9.816, 9.944, 7.486], [5.176, 10.099, 6.844], [4.969, 8.501, 7.066], [7.59, 0.715, 6.378], [5.567, 2.537, 14.743], [6.77, 6.195, 10.258], [8.616, 7.689, 7.611], [4.605, 2.945, 13.489], [1.036, 3.934, 11.398], [9.558, 8.524, 11.055], [2.608, 6.528, 8.742], [8.095, 4.052, 10.518], [9.007, 10.452, 6.161], [2.488, 3.708, 12.203], [3.771, 4.715, 10.282], [7.799, 0.329, 10.133], [2.411, 0.328, 11.858], [3.49, 7.952, 6.622], [5.813, 6.489, 11.55], [9.205, 7.394, 12.185], [9.123, 1.206, 9.901], [4.528, 2.417, 11.079], [8.546, 9.016, 5.41], [10.246, 4.202, 12.264], [6.987, 0.029, 8.761], [0.841, 7.789, 7.266], [8.214, 6.169, 5.639], [1.482, 3.083, 6.035], [6.653, 7.181, 12.782], [5.196, 0.937, 11.318], [6.249, 7.796, 6.328], [5.566, 3.624, 7.284], [2.472, 5.147, 9.489], [7.509, 0.422, 18.018], [1.089, 0.292, 9.493], [2.477, 4.132, 6.803], [10.492, 2.224, 7.978], [8.383, 2.462, 12.626], [4.726, 10.296, 10.238], [2.644, 8.821, 10.158], [5.144, 5.118, 12.181], [5.664, 2.043, 7.596], [4.088, 3.887, 6.656], [4.992, 8.235, 8.655], [1.632, 9.957, 10.788], [6.736, 4.058, 6.235], [1.23, 5.253, 10.501], [9.41, 3.754, 6.052], [3.838, -0.02, 21.8], [9.75, 6.705, 19.758], [2.426, 5.237, 22.285], [10.953, 7.91, 15.789], [5.01, 10.212, 17.748], [9.047, 1.739, 23.765], [9.049, 8.734, 23.766], [2.575, 5.036, 20.167], [1.311, -0.012, 22.0], [6.562, 3.489, 22.0], [0.989, 8.738, 23.812], [3.34, 0.322, 16.456], [10.343, -0.013, 23.392], [4.776, 1.684, 15.917], [8.582, 7.001, 18.11], [2.427, 8.737, 22.285], [5.243, 5.092, 19.656], [9.048, 5.239, 23.767], [6.962, 8.586, 16.674], [8.748, 3.41, 19.608], [10.351, 8.773, 20.058], [7.915, 1.602, 20.207], [5.48, 7.701, 19.074], [4.923, 9.487, 15.32], [3.733, 6.717, 19.685], [6.588, 0.019, 16.204], [9.09, 6.982, 21.808], [3.797, 8.735, 23.758], [9.091, -0.017, 21.809], [0.988, 1.738, 23.813], [8.939, 8.416, 16.404], [9.981, 9.605, 17.758], [1.372, 3.529, 19.113], [6.563, -0.01, 22.0], [3.837, 3.484, 21.802], [1.309, 3.487, 21.997], [5.09, 6.987, 23.387], [7.978, 5.396, 20.217], [7.678, 8.738, 22.293], [2.425, 1.738, 22.284], [7.658, 9.223, 20.08], [6.236, 1.738, 23.813], [8.452, 6.865, 14.839], [10.359, 4.729, 19.769], [2.496, 2.164, 20.113], [5.09, -0.014, 23.385], [10.343, 3.487, 23.391], [9.179, -0.052, 19.543], [5.375, 1.754, 19.71], [1.312, 6.987, 21.999], [6.564, 6.989, 22.002], [4.251, 3.296, 19.8], [5.09, 3.487, 23.386], [6.237, 5.237, 23.814], [6.011, 6.002, 16.848], [1.272, 8.655, 18.522], [1.604, 1.525, 16.803], [7.677, 1.738, 22.292], [3.795, 1.736, 23.755], [3.797, 5.239, 23.757], [0.99, 5.236, 23.812], [10.342, 6.986, 23.391], [10.258, 2.134, 19.153], [6.738, 6.099, 18.713], [3.839, 6.983, 21.8], [9.462, 3.16, 15.579], [2.641, 8.447, 20.012], [9.088, 3.486, 21.809], [7.678, 5.238, 22.294], [6.237, 8.74, 23.813], [6.122, 0.002, 19.411], [2.701, 0.072, 14.634], [6.896, 1.567, 14.745], [3.483, 6.414, 17.781], [8.515, -0.397, 15.348], [3.38, 6.718, 15.278], [9.04, 1.477, 14.287], [2.712, 9.096, 17.156], [0.907, 5.579, 14.277], [4.059, 4.826, 16.462], [4.747, 7.733, 11.235], [5.978, 3.947, 15.426], [4.81, 7.97, 16.935], [3.317, 3.561, 18.04], [1.657, 7.059, 14.723], [3.902, 9.22, 13.497], [0.8, 6.841, 18.5], [0.69, 1.946, 14.191], [7.786, 4.185, 17.986], [0.948, 2.926, 15.838], [2.497, 3.592, 15.211], [2.038, 8.023, 13.278], [7.853, 4.756, 15.949], [2.72, 1.753, 13.34], [0.728, 4.108, 17.209]]}, "run_times": ["melt and quench of 2 cells with the learned potential PET-MAD, 64 runs (167 atoms): 3,317 to 6,830 s each on 4 vCPUs (AMD EPYC).", "r²SCAN relaxation, 128 runs (167 atoms): 148 to 882 s each on 16 vCPUs (AMD EPYC, Intel Xeon).", "HSE06 single point, 4 runs (167 atoms): 535 to 853 s each on 16 vCPUs (AMD EPYC, Intel Xeon)."]}